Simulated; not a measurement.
{"formula": "YTi3Fe8", "space_group": "R3m", "property": "Bader charges", "method": {"name": "r²SCAN, with Bader's analysis of the density", "program": "our DFT code", "known_error": "In our tests on over 100 crystals, our DFT code's and VASP's mean charges of an element differed by 0.01 e in the median, and by about 0.3 e at most, in perchlorates, where our DFT code's match a calculation with all the electrons."}, "notes": ["Sites are numbered by element in the order of the structure's list, and are given only where an element's atoms differ by 0.05 e or more.", "A Bader charge is not an oxidation state: in a salt it's usually smaller, and in an alloy it also counts how the atoms share the space.", "Our own script averages the atoms' charges, and gives any maximum of the density on a bond between two like atoms of a non-metal or metalloid to those atoms.", "Electrons between the atoms, as in an electride, count as an atom's unless the density has a maximum there.", "The remaining notes are on the crystal's structure and ground state.", "r²SCAN puts the magnetic metals Cr, Fe and Co too low in energy beside many of their compounds, so one that has been made can seem unstable, most of all where that element is among its competing phases.", "r²SCAN can give a metal moments that are too large, or that the real one lacks, and can choose the wrong order."], "values": {"mean_charges_e": {"Y": 1.44, "Ti": 1.21, "Fe": -0.63}, "charges_of_unlike_sites_e": {"Ti1": 1.23, "Ti2": 1.25, "Ti3": 1.13, "Fe1": -0.66, "Fe2": -0.6, "Fe3": -0.62, "Fe4": -0.65}, "mean_basin_volumes_Å3": {"Y": 13.9, "Ti": 11.6, "Fe": 15.2}}, "structure": {"cell": {"a": 4.93, "c": 24.215}, "sites": [["Y", "3a", 0, 0, 0], ["Ti", "3a", 0, 0, 0.1273], ["Ti", "3a", 0, 0, 0.4995], ["Ti", "3a", 0, 0, 0.621], ["Fe", "3a", 0, 0, 0.3121], ["Fe", "3a", 0, 0, 0.8128], ["Fe", "9b", 0.1657, 0.8343, 0.3986], ["Fe", "9b", 0.1678, 0.8322, 0.8934]], "relaxed_in": "r²SCAN", "starting_structure": "a guess, made by putting other elements into a known structure and scaling its cell"}, "ground_state": {"method": "r²SCAN", "program": "our DFT code", "energy_above_hull_meV_per_atom": 29, "magnetic_order": "ferrimagnetic"}, "run_times": {"this_property": ["Our DFT code, r²SCAN single point with Bader charges (12 atoms, 500 k-points, spin-polarised): 42 s on 16 vCPUs (AMD EPYC)."]}}